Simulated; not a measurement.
{"formula": "Ca5(BO3)3F", "space_group": "Cm", "property": "the band gap in LAK, TASK, mTASK or HLE17, semilocal stand-ins for a hybrid", "method": {"name": "a meta-GGA made for gaps, starting from the crystal as relaxed in r²SCAN", "program": "VASP 6.6.1", "settings": {"functional": "LAK"}, "run_in": "LAK", "in_general": "Each meta-GGA is self-consistent on the ground state's structure and magnetic order, without spin–orbit coupling. In our tests against measured gaps, mean errors for s–p semiconductors and wide-gap insulators were: TASK +0.1 and −0.5 eV, mTASK +0.4 and +0.5, LAK −0.2 and −2.4, HLE17 −0.3 and −1.7, and r²SCAN −0.6 and −2.5. All were low for oxides with empty d shells, and TASK averaged −0.7 in oxides and fluorides. VASP gives the levels, and our own scripts find the band edges. Any check in GPAW calls Libxc through a wrapper of our own for LAK and HLE17, and makes some of its PAW files afresh."}, "structure": {"cell": {"a": 8.122, "b": 16.041, "c": 3.534, "beta": 100.77}, "sites": [["Ca", "2a", 0, 0, 0], ["Ca", "4b", 0.112, 0.3824, 0.2933], ["Ca", "4b", 0.235, 0.1783, 0.6357], ["B", "2a", 0.3542, 0, 0.6758], ["B", "4b", 0.4194, 0.304, 0.0495], ["O", "2a", 0.1822, 0, 0.5869], ["O", "4b", 0.0569, 0.1453, 0.06], ["O", "4b", 0.2639, 0.3272, 0.8476], ["O", "4b", 0.4321, 0.2282, 0.2368], ["O", "4b", 0.4413, 0.0742, 0.7212], ["F", "2a", 0.7952, 0, 0.3928]], "relaxed_in": "r²SCAN", "starting_structure": "a measured one from the Crystallography Open Database"}, "values": {"band_gap_in_LAK_in_eV": 4.86, "excess_of_the_least_direct_gap_over_the_band_gap_in_LAK_in_eV": 0}, "notes_on_the_results": {"notes": ["Band gap in LAK, by VASP, on the structure that r²SCAN gave: 4.86 eV, direct, at Γ.", "Band gap in r²SCAN itself, by our DFT code in the ground state: 4.91 eV, direct, at Γ."]}, "run_times": {"this_calculation": ["VASP, LAK ground state and band-edge search (18 atoms, 48 k-points): 7.3 min on 16 vCPUs (Intel Xeon)."]}}